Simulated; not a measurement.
{"formula": "Rb3Dy3NpS8", "space_group": "R-3m", "property": "orbital make-up of the electronic states", "method": {"name": "r²SCAN+rVV10, with Löwdin's projections of the states", "program": "Our DFT code (and our DFT code for the ground state's spin–orbit coupling)", "known_error": "In our tests on 61 crystals, our DFT code and VASP agreed within 0.05 eV on a centre and 1 point on a share nine times in ten, but another choice of orbitals often changes a share by 10 to 60% of itself, and typically moves a centre by 0.1 eV, or by 0.3 for an early metal's d and 0.7 for a metal's p."}, "notes": ["Our DFT code projects the states on free atoms' orbitals, made orthogonal by Löwdin's method, and our own script averages over energy, so counts and shares are approximate.", "A shell's centre is the mean energy of the middle 80% of its filled states, over all its element's atoms, and its marks are the means around their 10% and 90% points. Its count includes its share of the bonds, so a formally empty shell has one too.", "Energies are from the valence-band top, and states are counted down to −12 eV, or −17 for Rb 4p, Dy 5d, Np 6d and S 3p. A shell may have gaps between its marks, so its centre is a mean and needn't be a level. Weight in a distant band can pull a mark far out, and the centre too.", "In reality the 5f states of Np are much changed by spin–orbit coupling and by correlation, which are left out, so their figures are only a rough guide.", "The shares of the highest filled and the lowest empty state are means over any states that are degenerate with them. Those within 0.3 eV can differ, since a flatter band nearby can outweigh that state.", "The rest of the states lies in shells that aren't named, such as most elements' outer s, or in no orbital, as between the atoms. Most metals' empty p shells aren't projected on, so their neighbours' counts and shares take in part of that weight.", "The d shells of Dy and Np are wide enough to take in part of the neighbours' states, so their weight in the filled states can be too high.", "These states are calculated without spin–orbit coupling, which would split Rb 4p.", "The remaining notes are on the crystal's structure and ground state.", "Dy is calculated as trivalent, with its 4f electrons held in the core, so their moment and levels are left out. Its PAW file is pslibrary's, regenerated with an added f projector that was set by agreement with VASP.", "A partly filled 5f shell has several states in r²SCAN, and a calculation can end in one that is up to 0.1 eV per atom above the lowest, with another gap and another ranking of the magnetic orders.", "The ground state's moments on neptunium are the spins alone, without the orbital moments that spin–orbit coupling brings. The real moments on neptunium, and their order, may be quite different, or they may vanish.", "r²SCAN puts the filled 5f levels of neptunium too high and the empty ones too low, so the real gap may be much wider than r²SCAN's.", "With spin–orbit coupling a gap in r²SCAN+rVV10 is usually too narrow, so it needn't be nearer the real one than the gap without.", "r²SCAN+rVV10 can choose the wrong magnetic order, or give one to a crystal that really has none."], "caution": "The crystal's structure or ground state is in some doubt; see the notes after the results.", "structure": {"cell": {"a": 8.016, "c": 23.132}, "sites": [["Rb", "9d", 0.5, 0, 0.5], ["Dy", "9e", 0.5, 0, 0], ["Np", "3a", 0, 0, 0], ["S", "6c", 0, 0, 0.2695], ["S", "18h", 0.1645, 0.8355, 0.0631]], "relaxed_in": "r²SCAN+rVV10", "starting_structure": "a calculated one from the Alexandria database"}, "values": {"filled_shells": {"Rb 4p": {"electrons_per_atom": 6.0, "centre_eV": -10.42, "lower_mark_eV": -11.0, "upper_mark_eV": -10.2}, "Dy 5d": {"electrons_per_atom": 1.8, "centre_eV": null, "lower_mark_eV": null, "upper_mark_eV": -1.4}, "Np 6d": {"electrons_per_atom": 2.3, "centre_eV": null, "lower_mark_eV": null, "upper_mark_eV": -1.7}, "Np 5f": {"electrons_per_atom": 3.9, "centre_eV": -0.51, "lower_mark_eV": -1.8, "upper_mark_eV": -0.1}, "S 3p": {"electrons_per_atom": 4.8, "centre_eV": -1.82, "lower_mark_eV": -2.9, "upper_mark_eV": -0.9}}, "shares_within_0.3_eV_of_the_valence_band_top_percent": {"Np 5f": 78, "S 3p": 19, "Dy 5d": 2, "the rest": 1}, "shares_within_0.3_eV_of_the_conduction_band_bottom_percent": {"Np 5f": 79, "S 3p": 11, "Dy 5d": 8, "the rest": 3}, "shares_of_the_highest_filled_state_percent": {"Np 5f": 74, "S 3p": 24, "Dy 5d": 1, "the rest": 1}, "shares_of_the_lowest_empty_state_percent": {"Np 5f": 82, "Dy 5d": 9, "S 3p": 6, "the rest": 3}}, "ground_state": {"method": "r²SCAN+rVV10", "program": "Our DFT code, and our DFT code for spin–orbit coupling", "energy_above_hull_meV_per_atom": 4, "magnetic_order_without_4f_moments": "antiferromagnetic", "kind_of_order_is_decided_in_this_method": false}, "notes_on_the_results": {"notes": ["Part of Dy 5d lies far down, among the s bands, which pull its lower mark down to −11.5 eV, and can pull its centre too, which comes out at −3.21 eV, so neither is given as a value.", "Part of Np 6d lies far down, among the s bands, which pull its lower mark down to −11.8 eV, and can pull its centre too, which comes out at −4.00 eV, so neither is given as a value.", "The highest energy at which Rb 4p holds most of the states is −9.98 eV, and the next band begins 6.30 eV above that.", "The remaining notes are on the crystal's structure and ground state.", "The magnetic order is undecided, since the states that were compared may fill their orbitals differently.", "The earlier builds can't add it with PAW files that hold 4f electrons in the core. The runs started from the ground state's moments, but not from its filling of the f orbitals, and may have ended in another. The two runs' gaps are 1.41 eV with the coupling and 1.58 eV without it, and the gap that is given adds that change to the ground state's own. The run with the coupling was started afresh, and also from the state without it. The starts ended within 0.1 meV per atom of each other, and the first is given."]}, "run_times": {"this_property": ["Our DFT code, r²SCAN+rVV10 single point with density of states (30 atoms, 48 k-points, 320-point k-mesh for the density of states, spin-polarised): 7.1 min on 16 vCPUs (Intel Xeon)."]}}